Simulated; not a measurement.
{"formula": "Sc2MgZr5", "space_group": "Amm2", "property": "orbital make-up of the electronic states", "method": {"name": "r²SCAN, with Löwdin's projections of the states", "program": "our DFT code", "known_error": "In our tests on 61 crystals, our DFT code and VASP agreed within 0.05 eV on a centre and 1 point on a share nine times in ten, but another choice of orbitals often changes a share by 10 to 60% of itself, and typically moves a centre by 0.1 eV, or by 0.3 for an early metal's d and 0.7 for a metal's p."}, "notes": ["Our DFT code projects the states on free atoms' orbitals, made orthogonal by Löwdin's method, and our own script averages over energy, so counts and shares are approximate.", "A shell's centre is the mean energy of the middle 80% of its filled states, over all its element's atoms, and its marks are the means around their 10% and 90% points. Its count includes its share of the bonds, so a formally empty shell has one too.", "Energies are from the Fermi level, and states are counted down to −17 eV. A shell may have gaps between its marks, so its centre is a mean and needn't be a level. Weight in a distant band can pull a mark far out, and the centre too.", "Densities of states are of both spins, and are converged to about 5%, except beside narrow peaks and in dips. Those at the Fermi level are averaged over about 0.1 eV, so beside a steep edge they take in its tail.", "The rest of the states lies in shells that aren't named, such as most elements' outer s, or in no orbital, as between the atoms. Most metals' empty p shells aren't projected on, so their neighbours' counts and shares take in part of that weight.", "The d shell of Sc is wide enough to take in part of the neighbours' states, so its weight in the filled states and at the Fermi level can be too high."], "caution": "The crystal's structure or ground state is in some doubt; see the notes after the results.", "structure": {"cell": {"a": 5.137, "b": 6.471, "c": 11.29}, "sites": [["Sc", "2a", 0, 0, 0], ["Sc", "2b", 0.5, 0, 0.3347], ["Mg", "2a", 0, 0, 0.4995], ["Zr", "2b", 0.5, 0, 0.8339], ["Zr", "4d", 0, 0.2434, 0.7529], ["Zr", "4e", 0.5, 0.2495, 0.0869]], "relaxed_in": "r²SCAN", "starting_structure": "a calculated one from the Open Quantum Materials Database"}, "values": {"filled_shells": {"Sc 3d": {"electrons_per_atom": 1.8, "centre_eV": -1.06, "lower_mark_eV": -2.4, "upper_mark_eV": -0.2}, "Zr 4d": {"electrons_per_atom": 3.2, "centre_eV": -1.16, "lower_mark_eV": -2.4, "upper_mark_eV": -0.2}}, "states_at_the_fermi_level_per_eV_per_atom": 1.22, "mean_states_per_eV_per_atom_in_ranges_from_the_fermi_level": {"−1.5 to 0 eV": 1.23, "−0.3 to 0 eV": 1.51, "0 to 0.3 eV": 0.96, "0 to 1.5 eV": 1.2}, "shares_at_the_fermi_level_percent": {"Zr 4d": 65, "Sc 3d": 20, "the rest": 16}, "states_at_the_fermi_level_per_eV_per_atom_of_its_element": {"Sc 3d": 0.96, "Zr 4d": 1.26}}, "ground_state": {"method": "r²SCAN", "program": "our DFT code", "energy_above_hull_meV_per_atom": 83, "magnetic_order": "ferromagnetic", "kind_of_order_is_decided_in_this_method": false}, "notes_on_the_results": {"notes": ["Within 1.5 eV of the Fermi level the density of states, per eV and atom and averaged over about 0.1 eV, is highest (1.56) at −0.25 eV. It stays above half of that from −2.33 to +0.38 eV, which reaches beyond those 1.5 eV. Within 1.5 eV of the Fermi level it is lowest (0.77) at +0.40 eV.", "The remaining notes are on the crystal's structure and ground state.", "The magnetic order is undecided, since the lowest states are too close to rank with confidence. DFT often gives a metal weak moments that the real one lacks, so this one's may not be real."]}, "run_times": {"this_property": ["Our DFT code, r²SCAN single point with density of states (8 atoms, 7×7×7 k-mesh, 1,872-point k-mesh for the density of states, spin-polarised): 91 s on 16 vCPUs (AMD EPYC)."]}}